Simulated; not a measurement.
{"title": "BH₂* → BH* + H*, at the two atoms of one dimer (Si–BH₂ and bare Si) on otherwise H-covered 3C-SiC(001)-2×1", "sort": "decomposition of an adsorbed fragment", "process": "epitaxy on 3C-SiC from the vapour, or its doping, pretreatment or contamination", "equation": "BH₂* → BH* + H*", "surface": "H-covered 3C-SiC(001)-2×1: rows of dimers, eight to a cell, on the face that ends in Si. Each dangling bond bears H, except at the reacting site. The site is the two atoms of one dimer (Si and Si), of which the first bears BH₂ and the second nothing. What it costs to uncover a site isn't counted. In the equation, * marks a group on the surface.", "series": [{"series": "decomposition of an adsorbed fragment, as the reaction changes (crystal: 3C-SiC; face: (001)-2×1; cover of the other sites: H; site: the two atoms of one dimer; other atom's group: nothing)", "what_changes": "the reaction", "here": "BH₂* → BH* + H*, at the two atoms of one dimer (Si–BH₂ and bare Si)"}, {"series": "decomposition of an adsorbed fragment, as the crystal changes (reaction: BH₂* → BH* + H*; face: (001)-2×1; cover of the other sites: H; site: the two atoms of one dimer; other atom's group: nothing)", "what_changes": "the crystal", "here": "3C-SiC, at the two atoms of one dimer (Si–BH₂ and bare Si)"}], "method": {"slab": "The slab has 7 atomic layers, and was built at the bulk's r²SCAN+rVV10 lattice constants. Its lowest two layers are held, as is the underside's ending of H on dimers. The top's reconstruction and cover were chosen, and weren't tested against others. For this record DFT relaxed all but the 48 held atoms of the slab's 145 (BSi₆₄C₄₈H₃₂), in a periodic cell of 12.31 by 12.31 Å at 90° (1.52 nm²) that is 22.5 Å high.", "dft": "Plane-wave PAW DFT in our DFT code, with a cutoff of 510 eV (around which the plane waves fade out), a 2×2 mesh of k-points shifted from Γ by 0.5 and 0.5 of a step, Gaussian smearing of 0.02 eV and a dipole correction. Structures were converged on r²SCAN+rVV10's own forces, to 0.03 eV/Å unless a doubt says otherwise, by our optimiser, in which a learned potential only chooses the next point. Each energy is then a single point with a search for lower electronic states, magnetic ones included. The values in HSE06-D3(BJ), rev-vdW-DF2 and RPBE are such single points on r²SCAN+rVV10's structures, and not those methods' own minima or saddles. RPBE has no dispersion term, so can put a state that dispersion binds, as it does a large adsorbed molecule, far too high. The values on a finer k-mesh are single points on the same structures. VASP 6.6.1 repeated r²SCAN+rVV10's single points, with its own PAW datasets and a cutoff of 600 eV.", "search": "Paths were searched with the potential PET-MAD (PET-MAD-S 1.6, learned from r²SCAN without spin), with D3(BJ) added. From 1 choice of reacting atoms it relaxed 100 poses with the bonds half made, tried to climb from 9 of them to saddles, and drove the bonds from 26 other starts, and found 3 paths, repeats included. 3 of the lowest paths were then tried in DFT. The record gives one that runs downhill from the gas if there is one, and otherwise the lowest, preferring those without side reactions. Each saddle has a negative curvature in DFT, and was followed down on both sides. A lower path, or another reaction altogether, may exist.", "zero_point_terms": "They are harmonic, from the vibrations of 10 atoms at and around the reacting bonds, with all the others held. Each is for r²SCAN+rVV10's own states, and needn't suit a method whose value is between others. "}, "known_errors": ["This sort of step missed our check against measurements. Against a barrier that we estimated from the measured lifetime of SiH₃ on Si(001) and an assumed prefactor, with zero-point terms added and the lowest of our mechanisms, r²SCAN+rVV10 was 0.34 eV too low (36% of its size). On the same structures the error was 0.34 eV (37%) in HSE06-D3(BJ), 0.53 eV (56%) in rev-vdW-DF2, 0.40 eV (43%) in RPBE.", "In 94 random steps of this kind, a second search with two to four times the tries found a path more than 0.1 eV lower, or one with no barrier, in 6, where barriers averaged 1.0 eV. Six slower ones hadn't ended, and neither search can find a mechanism that wasn't among its routes.", "On our structures, mostly of non-metals, VASP's single points repeated 133 of r²SCAN+rVV10's barriers to 0.008 eV on average (1% of their mean size), and 159 reaction energies to 0.012 eV (1%). A finer k-mesh moved such values by under 0.01 eV on average (under 1%), and by 0.17 eV at most.", "Energies are electronic ones, extrapolated to no smearing, with no zero-point, thermal or entropy terms and no spin–orbit coupling. They hold for this slab and coverage, and the slab's size wasn't varied for this case."], "doubts": ["Some of these results are doubtful; see the notes after them."], "reacting_bonds": {"site_and_mechanism": "the group's H moves to a surface Si atom that is bonded to its site", "bonds_to_form": ["H145–Si12"], "bonds_to_break": ["B143–H145"]}, "outcome": "One saddle was found on the path.", "values": [{"quantity": "barrier, with further reactions", "definition": "The energy of the saddle less that of the surface before the step. It isn't that of the equation as written, since other bonds have changed too (in the saddle, Si11–H145 formed, and Si10–H138 parted).", "eV": {"r²SCAN+rVV10": 0.94, "HSE06-D3(BJ)": 1.03, "rev-vdW-DF2": 0.82, "RPBE": 0.86, "r²SCAN+rVV10 on a finer k-mesh": 0.95, "r²SCAN+rVV10 in VASP": 0.94}, "agreement": "The slab's 3 methods with dispersion span 0.21 eV, or 22% of r²SCAN+rVV10's value.", "zero_point_term_to_add_eV": {"r²SCAN+rVV10": -0.05}}, {"quantity": "reverse barrier, with further reactions", "definition": "The energy of the saddle less that of the path's end. It isn't that of the equation as written, since other bonds have changed too (in the saddle, Si11–H145 formed, and Si10–H138 parted; in the path's end, Si10–H138 parted).", "eV": {"r²SCAN+rVV10": 1.09, "HSE06-D3(BJ)": 1.12, "rev-vdW-DF2": 0.99, "RPBE": 0.96, "r²SCAN+rVV10 on a finer k-mesh": 1.09, "r²SCAN+rVV10 in VASP": 1.08}, "agreement": "The slab's 3 methods with dispersion span 0.13 eV, or 12% of r²SCAN+rVV10's value.", "zero_point_term_to_add_eV": {"r²SCAN+rVV10": -0.04}}, {"quantity": "reaction energy, with further reactions", "definition": "The energy of the path's end less that of the surface before the step. It's negative where the step releases energy. The product is the minimum in which this path ends, and may not be the lowest. It isn't that of the equation as written, since other bonds have changed too (in the path's end, Si10–H138 parted).", "eV": {"r²SCAN+rVV10": -0.15, "HSE06-D3(BJ)": -0.09, "rev-vdW-DF2": -0.17, "RPBE": -0.1, "r²SCAN+rVV10 on a finer k-mesh": -0.15, "r²SCAN+rVV10 in VASP": -0.14}, "agreement": "The slab's 3 methods with dispersion agree on the sign, and span 0.08 eV, or 53% of r²SCAN+rVV10's value. RPBE, without dispersion, has the same sign as r²SCAN+rVV10.", "zero_point_term_to_add_eV": {"r²SCAN+rVV10": -0.02}}], "notes": ["No rate is given, since the barrier or the vibrations that were calculated don't support one.", "HSE06-D3(BJ)'s values are less sure, since the program warned of the saddle (dispersion reference change)."], "states": {"about": "All of these are r²SCAN+rVV10's, unless a key names another method. An atom's number is its place in the cell, and a bonded neighbour is any atom within about 1.3 times the sum of the covalent radii, which at a saddle can be a mere contact. Energies count from the surface before the step, with any arriving gas far away. An imaginary wavenumber is from DFT's curvature along a direction that the optimiser's model gave, so its size is a lower limit. Stiff vibrations are the harmonic ones above 1300 cm⁻¹, of the atoms around the reacting bonds alone. Bader's charges are left out where their basins were doubtful, and on a slab with covalent bonds between like atoms, where their signs can mislead. Löwdin's are on another scale, and are too positive by the electrons that their orbitals miss, as their mean shows. Atoms' moments are Hirshfeld's. A slab's gap and edges are those of the whole thin slab at its k-points, surface states and underside included, so they aren't the material's own. Those points omit Γ, so they can overstate even the slab's gap, and serve only to compare states. The dipole is the whole cell's, and is positive where its positive end is on top.", "in_order": [{"state": "the surface before the step", "is": "a minimum", "energy_eV": 0.0, "lengths_Å": {"H145–Si12": 4.54, "B143–H145": 1.2}, "stiff_vibrations_per_cm": [1833, 2542, 2615], "bonded_neighbours_Å": {"Si12": "C28 1.90, C24 1.90, Si11 2.48", "B143": "H145 1.20, H144 1.20, H138 1.45, Si11 2.03", "H145": "B143 1.20"}, "loewdin_charges_e": {"Si12": 0.49, "B143": -0.46, "H145": 0.07, "mean of all atoms": 0.04}, "moments_muB": {"cell": 1.0, "Si12": 0.59}, "gap_eV": {"r²SCAN+rVV10": 1.59, "HSE06-D3(BJ)": 1.98}, "band_edges_from_the_vacuum_eV": {"r²SCAN+rVV10": {"highest_filled": -5.13, "lowest_empty": -3.54}, "HSE06-D3(BJ)": {"highest_filled": -5.35, "lowest_empty": -3.37}}, "dipole_e_Å": -0.01}, {"state": "the path's start", "is": "a minimum", "energy_eV": 0.01, "lengths_Å": {"H145–Si12": 3.51, "B143–H145": 1.46}, "other_bonds_since_the_reactants": "Si10–B143 and Si11–H145 formed, and Si10–H138 and Si11–B143 parted"}, {"state": "the saddle", "is": "a saddle", "energy_eV": 0.94, "lengths_Å": {"H145–Si12": 2.78, "B143–H145": 2.14}, "angles_deg": {"B143–H145–Si12": 150}, "imaginary_wavenumber_per_cm": 647, "stiff_vibrations_per_cm": [2131, 2539, 2605], "bonded_neighbours_Å": {"Si12": "C24 1.88, C28 1.88, Si11 2.82", "B143": "H138 1.20, H144 1.20, Si10 2.04, Si11 2.25", "H145": "Si11 1.50"}, "loewdin_charges_e": {"Si12": 0.59, "B143": -0.56, "H145": 0.07, "mean of all atoms": 0.04}, "moments_muB": {"cell": 1.0, "Si12": 0.47}, "gap_eV": {"r²SCAN+rVV10": 1.08, "HSE06-D3(BJ)": 1.39}, "dipole_e_Å": -0.06, "other_bonds_since_the_reactants": "Si10–B143 and Si11–H145 formed, and Si10–H138 parted"}, {"state": "the path's end", "is": "a minimum", "energy_eV": -0.15, "lengths_Å": {"H145–Si12": 1.62, "B143–H145": 3.23}, "stiff_vibrations_per_cm": [1430, 2501, 2560], "bonded_neighbours_Å": {"Si12": "H145 1.62, C24 1.85, C28 1.85", "B143": "H144 1.20, H138 1.20, Si11 2.00, Si10 2.06", "H145": "Si12 1.62, Si11 1.84"}, "loewdin_charges_e": {"Si12": 0.77, "B143": -0.76, "H145": -0.1, "mean of all atoms": 0.04}, "moments_muB": {"cell": 1.0, "Si12": 0.55}, "gap_eV": {"r²SCAN+rVV10": 1.45, "HSE06-D3(BJ)": 1.84}, "dipole_e_Å": -0.1, "other_bonds_since_the_reactants": "Si10–B143 and Si11–H145 formed, and Si10–H138 and Si11–Si12 parted"}]}, "structures": {"about": "Positions in Å of the reacting groups and the atoms that hold them, with the vacuum along +z. The slab is periodic in its plane, so two bonded atoms may be printed a cell apart. The minima and saddles are r²SCAN+rVV10's.", "the path's start": "Si10 2.88 6.16 13.84; Si11 6.44 6.16 13.73; Si12 8.87 6.16 13.82; C24 9.21 4.61 12.78; C28 9.21 7.70 12.78; H138 4.26 7.18 16.03; B143 4.17 6.16 15.41; H144 4.26 5.14 16.03; H145 5.58 6.16 15.05", "the saddle": "Si10 2.93 6.16 13.82; Si11 6.10 6.16 13.79; Si12 8.92 6.16 13.83; C24 9.21 4.62 12.78; C28 9.21 7.69 12.78; H138 4.49 7.17 15.88; B143 4.38 6.16 15.25; H144 4.49 5.14 15.88; H145 6.52 6.16 15.23", "the path's end": "Si10 2.94 6.16 13.84; Si11 5.95 6.16 13.83; Si12 9.11 6.16 13.81; C24 9.21 4.62 12.78; C28 9.21 7.70 12.78; H138 4.50 7.17 15.84; B143 4.49 6.16 15.19; H144 4.50 5.14 15.84; H145 7.65 6.16 14.53"}, "notes_on_the_results": {"doubts": ["As relaxed, the path's start differs from the surface as it was built and described: it has gained 1 H–B bond, 1 Si–B bond and 1 Si–H bond and has lost 1 Si–B bond and 1 Si–H bond.", "By the path's start, Si10–H138 and Si11–B143 parted too. The equation doesn't show that, and the energies include it.", "By the saddle, Si11–H145 formed too. The equation doesn't show that, and the energies include it.", "By the path's end, Si11–Si12 parted too. The equation doesn't show that, and the energies include it."]}, "run_times": ["relaxations with the learned potential PET-MAD and D3(BJ) (145 atoms): 71 s on 8 vCPUs (Intel Xeon).", "search for the step's paths with the learned potential PET-MAD and D3(BJ) (145 atoms): 6,087 s on 16 vCPUs (Intel Xeon).", "r²SCAN+rVV10 relaxation in our DFT code, with the learned potential PET-MAD choosing the steps (145 atoms): 261 s on 16 vCPUs (AMD EPYC).", "r²SCAN+rVV10 single point in our DFT code, with a search for lower electronic states, 4 runs (145 atoms): 365 to 447 s each on 16 vCPUs (Intel Xeon).", "r²SCAN+rVV10 search for saddles and their ends in our DFT code, with the learned potential PET-MAD choosing the steps (145 atoms): 5,810 s on 16 vCPUs (Intel Xeon).", "rev-vdW-DF2 single point in our DFT code, with a search for lower electronic states (145 atoms): 105 s on 16 vCPUs (AMD EPYC).", "RPBE single point in our DFT code, with a search for lower electronic states (145 atoms): 253 s on 16 vCPUs (Intel Xeon).", "HSE06-D3(BJ) single point in our DFT code, with a search for lower electronic states (145 atoms): 21 s on one H100.", "r²SCAN+rVV10 single point in our DFT code, with a search for lower electronic states (145 atoms): 574 s on 32 vCPUs (Intel Xeon).", "rev-vdW-DF2 single points on 2 structures in our DFT code, with a search for lower electronic states (145 atoms): 602 s on 16 vCPUs (Intel Xeon).", "RPBE single points on 2 structures in our DFT code, with a search for lower electronic states (145 atoms): 454 s on 16 vCPUs (Intel Xeon).", "HSE06-D3(BJ) single points on 2 structures in our DFT code, with a search for lower electronic states (145 atoms): 37 s on one H100.", "r²SCAN+rVV10 single points on 2 structures in our DFT code, with a search for lower electronic states (145 atoms): 563 s on 32 vCPUs (AMD EPYC).", "r²SCAN+rVV10 force constants by finite differences in our DFT code, 3 runs (145 atoms): 1,258 to 2,926 s each on 16 vCPUs (AMD EPYC, Intel Xeon)."]}